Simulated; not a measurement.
{"formula": "Li3PrPm2Te6", "space_group": "C2/m", "property": "Bader charges", "method": {"name": "r²SCAN+rVV10, with Bader's analysis of the density", "program": "our DFT code", "known_error": "In our tests on ten compounds of lanthanides with 4f in the core, our DFT code's charge on the lanthanide was 0.03 to 0.08 e higher than VASP's, and no other element's differed by more."}, "notes": ["A Bader charge is not an oxidation state: in a salt it's usually smaller, and in an alloy it also counts how the atoms share the space.", "Our own script averages the atoms' charges, and gives any maximum of the density on a bond between two like atoms of a non-metal or metalloid to those atoms.", "The values leave out spin–orbit coupling.", "The remaining notes are on the crystal's structure and ground state.", "Pr and Pm are calculated as trivalent, with their 4f electrons held in the core, so those moments and levels are left out. Their PAW files are pslibrary's, regenerated with an added f projector that was set by agreement with VASP.", "Without spin–orbit coupling, a narrow gap in r²SCAN+rVV10 of a compound of Sb, Te, Hg or Tl can be too wide as well as too narrow.", "With spin–orbit coupling a gap in r²SCAN+rVV10 is usually too narrow, so it needn't be nearer the real one than the gap without.", "The ground state's values with spin–orbit coupling are our DFT code's without it, plus the changes that VASP finds in r²SCAN, since our DFT code can't add it with our PAW files that hold 4f electrons in the core."], "caution": "The crystal's structure or ground state is in some doubt; see the notes after the results.", "structure": {"cell": {"a": 7.675, "b": 13.297, "c": 7.505, "beta": 109.87}, "sites": [["Li", "2a", 0, 0, 0], ["Li", "4g", 0, 0.3337, 0], ["Pr", "2d", 0, 0.5, 0.5], ["Pm", "4h", 0, 0.1667, 0.5], ["Te", "4i", 0.2503, 0, 0.7621], ["Te", "8j", 0.2447, 0.1684, 0.2386]], "relaxed_in": "r²SCAN+rVV10", "starting_structure": "a calculated one from the Alexandria database"}, "values": {"mean_charges_e": {"Li": 0.91, "Pr": 1.76, "Pm": 1.75, "Te": -1.33}, "mean_basin_volumes_Å3": {"Li": 4.4, "Pr": 21.8, "Pm": 20.4, "Te": 47.4}}, "ground_state": {"method": "r²SCAN+rVV10", "program": "our DFT code", "energy_above_hull_meV_per_atom": 1, "magnetic_order_without_4f_moments": "none"}, "notes_on_the_results": {"notes": ["The remaining notes are on the crystal's structure and ground state.", "The ground state's band edges weren't searched for again with spin–orbit coupling, so its gap with that may be too wide."]}, "run_times": {"this_property": ["Our DFT code, r²SCAN+rVV10 single point with Bader charges (12 atoms, 5×5×5 k-mesh): 18 s on 16 vCPUs (Intel Xeon)."]}}